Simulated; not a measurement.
{"formula": "BaTaO2N", "space_group": "P4/mmm", "property": "electric field gradients and quadrupole couplings", "method": {"name": "r²SCAN", "program": "dft", "known_error": "In our tests on 74 crystals, 83 quadrupole couplings of various elements lay typically 10% from the measured ones, and within 25% four times in five, though small ones can be far off."}, "notes": ["The gradients are for atoms at rest. Vzz is the tensor's principal value of largest size. A coupling is the size of eQVzz/h, for the isotope's tabulated quadrupole moment Q (Stone, IAEA, INDC(NDS)-0833, 2021).", "Spin–orbit coupling is left out, which can move the gradients at and beside Ta. In our tests it moved some heavy elements' by next to nothing, and Bi's in Bi₂Se₃ by over half."], "structure": {"cell": {"a": 4.101, "c": 4.104}, "sites": [["Ba", "1a", 0, 0, 0], ["Ta", "1d", 0.5, 0.5, 0.5], ["O", "2e", 0, 0.5, 0.5], ["N", "1c", 0.5, 0.5, 0]], "relaxed_in": "r²SCAN", "starting_structure": "a calculated one from the Materials Project"}, "values": {"sites": {"Ba": {"Vzz_1e21_V_per_m2": 8.96, "asymmetry": 0.0, "isotope": "137Ba", "quadrupole_coupling_size_MHz": 51.1, "highest_NQR_line_MHz": 25.6}, "Ta": {"Vzz_1e21_V_per_m2": -45.4, "asymmetry": 0.0, "isotope": "181Ta", "quadrupole_coupling_size_MHz": 3480, "highest_NQR_line_MHz": 746}, "O": {"Vzz_1e21_V_per_m2": -3.68, "asymmetry": 0.71, "isotope": "17O", "quadrupole_coupling_size_MHz": 2.28, "highest_NQR_line_MHz": 0.632}, "N": {"Vzz_1e21_V_per_m2": -2.68, "asymmetry": 0.0, "Vzz_axis": "along c (towards a neighbouring Ta)", "isotope": "14N", "quadrupole_coupling_size_MHz": 1.33, "highest_NQR_line_MHz": 0.995}}}, "ground_state": {"method": "r²SCAN", "program": "dft", "energy_above_hull_meV_per_atom": 76, "magnetic_order": "none"}, "notes_on_the_results": {"notes": ["By Löwdin's projections, N's p orbital along the axis of Vzz holds 1.48 electrons, and the two across it 1.37 each on average. These counts move charge from anions to cations, so they compare only between sites with like neighbours, and to about 0.03 electron. In our tests an imbalance of under 0.2 electron followed the gradient poorly.", "The remaining notes are on the crystal's structure and ground state.", "The crystal lies 76 meV per atom above another structure of this formula, one from our own calculations in space group P3_121.", "At its size, the gap in r²SCAN is typically 20 to 40% too narrow, by our tests, and can be under half the real one."]}, "run_times": {"this_property": ["r²SCAN single point with electric field gradients (5 atoms, 588 k-points): 6 s on 4 vCPUs (AMD EPYC).", "r²SCAN single point (5 atoms, 588 k-points): 5 s on 4 vCPUs (AMD EPYC).", "Together these used 44 vCPU-seconds."]}}